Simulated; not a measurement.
{"material": "amorphous SiO₂/largely crystalline HfO₂ with an oxide layer of 50% Al and 50% Bi", "family": "dipole layers between amorphous silica and largely crystalline hafnia", "design": {"dopant": "Bi", "codopant": "Al", "share": 50}, "added_cations_1e14_per_cm2": {"Al": 3.63, "Bi": 3.63}, "method": "Learned potentials made this structure. NEP89 quenched the two films, and PET-MAD relaxed them, and then, with every mass set to 25 u, melted the middle of the stack at 5000 K, held it at 3200 K for 4.5 ps, cooled it to 1400 K in 9 ps and then to 100 K, and relaxed it. r²SCAN at 500 eV (PAW, Γ point, dipole correction) then relaxed it for up to 12 steps, towards 0.12 eV/Å. Atoms tagged 0 stayed where the potentials put them, and those tagged 2 moved as one body. The undoped stacks' and crystalline oxides' values were calculated beforehand in the DFT code, with the same PAW files. A threshold shift is the vacuum step of a blank, which is the same stack with a layer of HfO₂, less this stack's.", "check_against_measurements": "This method missed its check: for six elements, differences between mean shifts were 0.32 V off, where 0.25 was allowed and predicting no change gives 0.44. That supports a large change's direction, and not its size. The other quantities are unchecked. Measured with Al alone, in other stacks: +40 mV for each 10¹⁴/cm² (Suarez-Segovia et al., IEEE Electron Device Letters), and +0.12 V for 0.56 nm of its oxide (Zheng et al., IEEE Transactions on Electron Devices, 2022). No measured shift was compared for Bi.", "limits": "There is no silicon channel, gate metal or fixed charge, and the layer was put at the interface by hand. The potentials have no explicit long-range electrostatics. PET-MAD's energies favour large dipoles more than r²SCAN's do, so it probably exaggerates differences between layers. The slab's free faces can set its gap. The melt's height is fixed by an assumed volume for each oxide, which the added thickness mostly repeats.", "note": "This is one small glass. Its step scatters from glass to glass by 0.6 to 1.2 V, depending on the layer, so only the mean of many is a prediction. A state's shares are as the DFT code divides it among the atoms, and another division would give other shares.", "zero_of_the_shifts": "The blank only adds HfO₂ to HfO₂, which should shift nothing, yet its vacuum step lies 0.26 ± 0.05 V from that of the stack with no layer, for an unknown cause. So the zero of these shifts is unsure by about that much, and those from the blank were mostly more negative than the measured ones.", "threshold_shift_of_all_cells_V": {"mean": -0.333, "standard_error": 0.073, "cells": 126, "mean_from_the_stack_with_no_layer": -0.07}, "r2SCAN": {"vacuum_step_hafnia_less_silica_eV": -0.815, "slab_gap_eV": 3.382, "highest_filled_state_shares": {"Si": 0.0, "O": 0.95, "Hf": 0.05, "Bi": 0.0, "Al": 0.0}, "lowest_empty_state_shares": {"Si": 0.03, "O": 0.45, "Hf": 0.01, "Bi": 0.5, "Al": 0.01}, "threshold_shift_V": -1.268, "largest_force_left_eV_per_angstrom": 0.063, "dopants": {"Al": {"effective_coordination_number": 4.57, "oxygen_bond_angstrom": 1.821, "share_of_its_oxygens_on_Si": 0.53, "share_of_its_oxygens_on_Hf": 0.53}, "Bi": {"effective_coordination_number": 3.38, "oxygen_bond_angstrom": 2.178, "share_of_its_oxygens_on_Si": 0.45, "share_of_its_oxygens_on_Hf": 0.45}}, "Si_O_Si_bridges": 40, "oxygens_on_one_Si": 16, "O_O_bonds": 0}, "structure_from_the_learned_potentials": {"cell_angstrom": [10.5, 10.5, 29.0], "elements": "Si Si Si O O Si O Si O O O O O Si O Si O Si O O O Si O O Si O O O O O Si Si Si O Si Si O Si O O O O Si O Si O O O O O Si Si O O O Si Si O O O Si O O Si O O O O O O O O Hf O O O Hf O O O O O O O O O O O Hf Hf O O O O Hf O Hf Hf Hf Hf Hf O O O O Hf O Hf O Hf Hf O O O O Hf O O Hf O Hf Hf Hf O O Hf Hf O Hf Hf O O O O Hf O O O O O O O O O Bi Al O O Al Al Al O O Bi O Bi O O O O O O Bi O", "tags": "10000010011110101010001000001111110011000001101000111111111011110110100012221221221222211111122111212121121212221121112221122111221221211122122111111111111111111111", "positions_angstrom": [[3.823, 6.361, 11.905], [4.351, 6.326, 8.782], [2.448, 8.462, 7.934], [2.838, 4.144, 6.093], [7.627, 9.33, 5.236], [5.653, 1.527, 7.683], [4.904, 0.975, 9.0], [7.677, 0.293, 5.93], [6.146, 0.677, 6.364], [1.589, 5.638, 15.382], [3.418, 7.8, 12.566], [3.792, 6.364, 10.296], [2.766, 5.306, 12.549], [7.079, 5.138, 6.036], [8.759, 7.984, 13.029], [1.261, 4.443, 6.343], [0.82, 3.377, 10.375], [0.442, 7.311, 6.284], [3.423, 10.45, 10.84], [1.574, 8.473, 6.55], [0.241, 3.421, 5.542], [9.214, 2.897, 5.858], [9.496, 5.792, 11.898], [8.537, 1.519, 5.199], [8.112, 7.9, 5.866], [5.745, 7.101, 8.624], [7.882, 7.853, 7.487], [10.353, 6.924, 7.735], [9.171, 4.406, 9.687], [0.814, 7.55, 12.543], [0.259, 7.376, 9.285], [9.814, 7.419, 11.96], [8.372, 5.216, 10.853], [0.794, 5.988, 9.931], [7.291, 6.694, 8.476], [4.309, 4.074, 6.772], [1.946, 9.906, 13.008], [2.045, 8.322, 13.245], [3.362, 9.729, 8.281], [4.557, 2.524, 7.084], [8.149, 4.062, 5.474], [8.451, 0.153, 7.348], [8.473, 1.536, 8.216], [9.771, 7.999, 10.427], [3.398, 0.452, 9.294], [7.405, 5.312, 7.628], [1.413, 8.475, 9.181], [3.285, 7.091, 7.848], [7.002, 2.208, 8.286], [9.685, 7.836, 5.431], [2.737, 0.512, 12.169], [1.202, 4.465, 16.483], [7.732, 6.445, 10.005], [5.33, 5.99, 12.336], [8.197, 2.959, 15.356], [9.671, 2.316, 15.227], [4.337, 2.462, 14.006], [9.472, 1.289, 9.522], [10.063, 1.991, 13.681], [4.376, 4.826, 8.206], [6.234, 4.821, 13.01], [7.335, 4.448, 11.823], [9.863, 0.996, 16.169], [0.286, 4.547, 9.403], [0.984, 4.418, 7.963], [2.062, 1.301, 9.037], [1.48, 1.485, 11.695], [9.368, 2.627, 7.456], [4.192, 8.043, 16.442], [7.318, 6.586, 5.301], [1.026, 5.926, 5.706], [5.529, 4.662, 5.846], [1.19, 9.543, 19.726], [3.862, 6.361, 21.978], [6.349, 1.114, 23.737], [3.862, 9.86, 21.98], [6.437, 2.771, 19.71], [6.391, 6.361, 21.78], [1.144, 6.357, 21.802], [7.832, 9.272, 18.281], [6.348, 4.612, 23.735], [3.55, 1.107, 23.798], [5.211, 1.141, 20.173], [8.789, 8.108, 23.801], [1.104, 4.607, 23.758], [6.349, 8.117, 23.73], [9.118, 2.854, 21.986], [2.371, 4.638, 19.854], [6.387, 10.123, 19.616], [4.029, 8.211, 18.493], [5.174, 2.523, 18.041], [0.194, 3.543, 15.622], [3.945, 6.131, 14.998], [6.391, 9.868, 21.776], [2.401, 6.358, 23.381], [0.045, 10.069, 18.123], [1.347, 6.342, 19.471], [6.584, 2.998, 16.52], [10.236, 1.105, 22.281], [0.867, 9.664, 16.294], [7.642, 9.859, 23.365], [10.471, 7.939, 20.086], [1.146, 9.859, 21.8], [2.534, 7.878, 19.934], [10.251, 4.702, 20.088], [2.4, 2.856, 23.381], [5.187, 4.361, 20.031], [10.233, 4.605, 22.283], [5.841, 7.07, 18.053], [7.642, 6.358, 23.368], [2.4, 9.858, 23.382], [9.118, 9.856, 21.984], [7.744, 3.635, 18.449], [2.812, 2.28, 18.958], [6.393, 2.857, 21.778], [1.153, 2.952, 19.748], [5.101, 2.053, 15.38], [0.218, 1.059, 20.136], [7.641, 2.855, 23.367], [3.549, 8.108, 23.797], [4.98, 4.61, 22.262], [3.875, 4.271, 18.41], [5.589, 6.503, 16.077], [1.146, 2.852, 21.799], [3.864, 2.859, 21.982], [9.237, 1.111, 18.381], [3.709, 0.962, 17.676], [7.107, 7.717, 15.544], [4.979, 8.112, 22.259], [4.981, 1.11, 22.261], [5.226, 10.059, 17.905], [1.105, 8.109, 23.758], [8.788, 4.605, 23.799], [2.559, 3.744, 16.905], [10.234, 8.108, 22.283], [7.858, 1.122, 19.899], [2.928, 10.07, 18.879], [3.155, 6.212, 17.969], [1.105, 1.11, 23.758], [8.791, 1.104, 23.8], [3.863, 1.227, 13.07], [9.119, 6.357, 21.989], [3.548, 4.609, 23.796], [5.284, 8.454, 20.107], [7.57, 7.13, 19.241], [2.655, 7.129, 16.135], [8.575, 6.025, 17.855], [7.448, 1.298, 17.337], [2.894, 5.025, 14.27], [0.644, 1.65, 9.952], [9.363, 4.528, 18.453], [6.757, 5.352, 14.447], [0.483, 5.239, 17.721], [7.52, 9.796, 16.185], [1.873, 8.224, 14.854], [8.924, 6.941, 14.9], [5.454, 4.674, 16.907], [2.392, 0.456, 16.302], [9.51, 8.864, 15.695], [10.208, 2.856, 18.288], [5.324, 3.473, 13.192], [1.605, 8.102, 17.349], [0.876, 3.301, 12.721], [2.9, 3.264, 14.213]]}, "structure_after_r2SCAN": {"cell_angstrom": [10.5, 10.5, 29.0], "elements": "Si Si Si O O Si O Si O O O O O Si O Si O Si O O O Si O O Si O O O O O Si Si Si O Si Si O Si O O O O Si O Si O O O O O Si Si O O O Si Si O O O Si O O Si O O O O O O O O Hf O O O Hf O O O O O O O O O O O Hf Hf O O O O Hf O Hf Hf Hf Hf Hf O O O O Hf O Hf O Hf Hf O O O O Hf O O Hf O Hf Hf Hf O O Hf Hf O Hf Hf O O O O Hf O O O O O O O O O Bi Al O O Al Al Al O O Bi O Bi O O O O O O Bi O", "tags": "10000010011110101010001000001111110011000001101000111111111011110110100012221221221222211111122111212121121212221121112221122111221221211122122111111111111111111111", "positions_angstrom": [[3.809, 6.314, 11.884], [4.351, 6.326, 8.782], [2.448, 8.462, 7.934], [2.838, 4.144, 6.093], [7.627, 9.33, 5.236], [5.653, 1.527, 7.683], [4.908, 0.973, 9.002], [7.677, 0.293, 5.93], [6.146, 0.677, 6.364], [1.574, 5.502, 15.314], [3.407, 7.755, 12.534], [3.787, 6.357, 10.282], [2.738, 5.256, 12.489], [7.079, 5.138, 6.036], [8.746, 7.954, 13.02], [1.261, 4.443, 6.343], [0.806, 3.352, 10.366], [0.442, 7.311, 6.284], [3.398, 10.382, 10.811], [1.574, 8.473, 6.55], [0.241, 3.421, 5.542], [9.214, 2.897, 5.858], [9.464, 5.771, 11.883], [8.537, 1.519, 5.199], [8.112, 7.9, 5.866], [5.745, 7.101, 8.624], [7.882, 7.853, 7.487], [10.353, 6.924, 7.735], [9.166, 4.394, 9.665], [0.796, 7.527, 12.479], [0.26, 7.362, 9.285], [9.782, 7.399, 11.934], [8.355, 5.185, 10.833], [0.787, 5.974, 9.932], [7.291, 6.694, 8.476], [4.309, 4.074, 6.772], [1.94, 9.857, 13.006], [2.029, 8.265, 13.206], [3.362, 9.729, 8.281], [4.557, 2.524, 7.084], [8.149, 4.062, 5.474], [8.451, 0.153, 7.348], [8.473, 1.536, 8.216], [9.742, 7.98, 10.399], [3.402, 0.448, 9.29], [7.405, 5.312, 7.628], [1.418, 8.457, 9.185], [3.285, 7.091, 7.848], [7.002, 2.208, 8.286], [9.685, 7.836, 5.431], [2.722, 0.448, 12.141], [1.214, 4.302, 16.395], [7.718, 6.425, 10.003], [5.313, 5.924, 12.313], [8.204, 2.839, 15.274], [9.662, 2.167, 15.141], [4.328, 2.382, 13.948], [9.475, 1.276, 9.512], [10.026, 1.846, 13.586], [4.376, 4.826, 8.206], [6.216, 4.741, 12.96], [7.316, 4.387, 11.772], [9.863, 0.853, 16.08], [0.282, 4.534, 9.402], [0.984, 4.418, 7.963], [2.084, 1.318, 9.025], [1.476, 1.431, 11.659], [9.368, 2.627, 7.456], [4.188, 7.926, 16.374], [7.318, 6.586, 5.301], [1.026, 5.926, 5.706], [5.529, 4.662, 5.846], [1.222, 9.395, 19.638], [3.897, 6.212, 21.881], [6.384, 0.966, 23.64], [3.897, 9.712, 21.883], [6.442, 2.629, 19.622], [6.426, 6.213, 21.684], [1.179, 6.208, 21.705], [7.856, 9.14, 18.194], [6.383, 4.464, 23.638], [3.584, 0.958, 23.701], [5.227, 0.992, 20.068], [8.824, 7.96, 23.704], [1.138, 4.459, 23.661], [6.384, 7.969, 23.634], [9.153, 2.705, 21.889], [2.376, 4.498, 19.737], [6.414, 9.98, 19.536], [4.066, 8.07, 18.42], [5.182, 2.394, 17.951], [0.219, 3.381, 15.508], [3.936, 6.011, 14.937], [6.426, 9.719, 21.68], [2.436, 6.21, 23.284], [0.078, 9.938, 18.048], [1.353, 6.211, 19.371], [6.594, 2.885, 16.443], [10.271, 0.957, 22.184], [0.863, 9.517, 16.229], [7.677, 9.71, 23.268], [10.49, 7.796, 19.979], [1.18, 9.71, 21.703], [2.56, 7.727, 19.839], [10.256, 4.557, 19.988], [2.435, 2.708, 23.284], [5.198, 4.217, 19.936], [10.268, 4.457, 22.186], [5.869, 6.917, 17.977], [7.676, 6.21, 23.271], [2.435, 9.71, 23.285], [9.153, 9.708, 21.887], [7.74, 3.515, 18.353], [2.816, 2.121, 18.873], [6.428, 2.708, 21.681], [1.163, 2.811, 19.649], [5.092, 1.952, 15.308], [0.228, 0.92, 20.04], [7.676, 2.707, 23.27], [3.584, 7.96, 23.7], [5.015, 4.462, 22.165], [3.888, 4.136, 18.326], [5.59, 6.379, 16.006], [1.181, 2.704, 21.702], [3.899, 2.711, 21.885], [9.253, 0.955, 18.3], [3.722, 0.82, 17.591], [7.122, 7.576, 15.501], [5.014, 7.963, 22.162], [5.016, 0.962, 22.164], [5.264, 9.925, 17.81], [1.14, 7.961, 23.661], [8.822, 4.457, 23.702], [2.572, 3.586, 16.82], [10.269, 7.96, 22.186], [7.866, 0.989, 19.803], [2.95, 9.907, 18.77], [3.168, 6.076, 17.85], [1.14, 0.961, 23.661], [8.826, 0.956, 23.703], [3.881, 1.141, 13.012], [9.154, 6.209, 21.892], [3.583, 4.461, 23.699], [5.327, 8.303, 20.016], [7.621, 6.998, 19.132], [2.651, 6.99, 16.091], [8.615, 5.889, 17.734], [7.461, 1.167, 17.242], [2.876, 4.934, 14.195], [0.652, 1.632, 9.933], [9.373, 4.38, 18.357], [6.765, 5.241, 14.393], [0.498, 5.064, 17.634], [7.462, 9.684, 16.105], [1.861, 8.096, 14.805], [8.948, 6.84, 14.856], [5.46, 4.548, 16.811], [2.388, 0.311, 16.234], [9.491, 8.752, 15.652], [10.201, 2.705, 18.19], [5.302, 3.399, 13.13], [1.562, 7.93, 17.283], [0.834, 3.214, 12.716], [2.884, 3.176, 14.125]]}, "run_times": ["melt and quench of 2 cells with the learned potential PET-MAD, 64 runs (164 atoms): 3,528 to 5,524 s each on 4 vCPUs (AMD EPYC).", "r²SCAN relaxation, 128 runs (164 atoms): 132 to 892 s each on 16 vCPUs (AMD EPYC, Intel Xeon).", "HSE06 single point, 4 runs (164 atoms): 434 to 742 s each on 16 vCPUs (AMD EPYC, Intel Xeon)."]}